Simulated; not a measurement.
{"material": "LaGa₂ on SiGe(110)", "family": "metallic compounds on silicon and germanium", "design": {"semiconductor": "SiGe", "face": "(110)", "contact": "LaGa2"}, "name": "LaGa₂ on SiGe(110)", "semiconductor": "SiGe", "semiconductor_face": "(110)", "contact": "LaGa2", "contact_structure": "relaxed from COD 8101139", "contact_space_group": "P6/mmm", "spin": "none, so any magnetic order is left out", "terminating_element": null, "segregated_element": null, "method": "Periodic cells of alternating semiconductor and contact, each with two interfaces and its own orientation of the contact, which takes the strain. The learned potential PET-MAD chose each cell's endings and arrangement. Our DFT code then relaxed all but the semiconductor's middle in r²SCAN (PAW, 480 eV). A barrier joins r²SCAN's Fermi level to the bulk's HSE06 band edges through the electrostatic potential in that middle, with spin–orbit coupling in the valence edge. It and the interface energy are means of the cell's two interfaces. The interface energy is against the bulk semiconductor and the strained contact, whose strain energy is the learned potential's, at the chemical potentials given, which are in the middle of any range that is left free, and against the pure element for any added atoms. That with no reservoir has each cell at the potentials that favour it least, of those that the two crystals allow. A relaxation has settled once its forces are under 0.12 eV/Å and the next step promises under 0.03 eV, or once they are under 0.35 eV/Å and two steps have gained under 0.03 eV.", "check_against_measurements": {"summary": "This method failed its comparison with measurements on such contacts. Against published barriers of 12 compound contacts on Si and Ge, half of them sputtered nitrides and most with one reading, it was 0.30 eV off (root mean square). The difference between two contacts was 0.36 eV off, which is worse than the 0.26 eV of predicting none, and had the right sign in only 7 of 18 pairs that differ by 0.2 eV or more. Three of the nitrides, including the worst miss, had an amorphous layer at the interface, which the calculation lacks, but it fails without them too. SiGe and interface energies are unchecked. So these values are this method's, and aren't known to be a real contact's.", "properties": {}}, "notes": ["every interface is clean and at 0 K; the search lets the outer 3 to 4 Å of each crystal mix, which for a reactive metal can take up most or all of the contact, as that may be only 11 Å thick", "the search is short and can miss the lowest arrangement, and the barriers have no image lowering or band bending", "the k-mesh is shifted to leave out the zone's centre, so states at a band's very edge aren't sampled; a negative barrier means that the Fermi level lies in the band, and its size is rough", "VASP supplied the band edges' small steps from the k-mesh to the true extrema, and the spin–orbit shift", "SiGe is an ordered crystal, which stands for the alloy with equal parts"], "caution": "Some of these results are doubtful; see the notes after them.", "electron_barrier_eV": 0.64, "hole_barrier_eV": 0.39, "hse06_band_gap_eV": 1.03, "interface_energy_J_per_m2": 0.48, "interface_energy_with_no_reservoir_J_per_m2": 1.11, "values_are": "means over the cells", "cells_without_a_result": 0, "barrier_standard_error_eV": 0.13, "barrier_standard_error_is": "from these cells' scatter", "chemical_potentials_against_the_elements_eV": {"Si": 0.01, "Ge": 0.01, "La": -1.24, "Ga": -0.61}, "cells": [{"contact_face": "(10-10)", "contact_strains_percent": [-0.7, -5.4], "area_angstrom2": 108.7, "formula": "Ga35Ge63La25Si60", "electron_barrier_eV": 0.51, "hole_barrier_eV": 0.52, "interface_energy_J_per_m2": 0.5, "k_mesh": [4, 2, 1], "largest_force_eV_per_angstrom": 0.058, "relaxation_settled": true, "thickest_mixed_layer_angstrom": 2.5, "contact_atoms": 60, "contact_atoms_over_3.6_angstrom_from_the_semiconductors": 32, "structure_from_the_learned_potential": {"lattice_angstrom": [[-7.841, 5.545, 0.0], [-3.921, -11.089, 0.0], [1.14, -1.038, 36.995]], "species": ["Ga", "Ga", "Ga", "Ga", "Ga", "Ga", "Ga", "Ga", "Ga", "Ga", "Ga", "Ga", "La", "La", "La", "La", "La", "La", "Si", "Si", "Ge", "Ge", "Ge", "Ge", "Si", "Si", "Si", "Ge", "Ge", "Ge", "Ge", "Ge", "Si", "Si", "La", "Si", "Si", "Ge", "Ge", "Si", "Ge", "Si", "Si", "Ge", "Ge", "Si", "Si", "Si", "Si", "Si", "Ge", "Ge", "Ge", "Ge", "Ge", "Si", "Si", "Si", "Si", "Si", "Ge", "Ge", "Ge", "Ge", "Ge", "Si", "Si", "Si", "Si", "Si", "Ge", "Ge", "Ge", "Ge", "Ge", "Si", "Si", "Si", "Si", "Si", "Ge", "Ge", "Ge", "Ge", "Ge", "Si", "Si", "Si", "Si", "Si", "Ge", "Ge", "Ge", "Ge", "Ge", "Si", "Si", "Si", "Si", "Si", "Ge", "Ge", "Ge", "Ge", "Ge", "Si", "Si", "Si", "Si", "Si", "Ge", "Ge", "Ge", "Ge", "Ge", "Si", "Ge", "Si", "Ge", "Ge", "Ge", "Si", "Si", "Ge", "Si", "Ge", "Si", "Ge", "Si", "Ge", "Si", "Si", "Ge", "Ge", "Si", "Si", "Ge", "Ge", "Si", "Ge", "Ge", "La", "La", "La", "La", "La", "La", "Ga", "Si", "Ga", "Ga", "Ga", "Ga", "Ga", "Ga", "Ga", "Ga", "Ga", "Ga", "La", "La", "La", "La", "La", "La", "Ga", "Ga", "Ga", "Ga", "Ga", "Ga", "Ga", "Ga", "Ga", "Ga", "Ga", "Ga", "La", "La", "La", "La", "La", "La"], "cartesian_positions_angstrom": [[-4.202, -5.675, -15.432], [-2.183, -0.126, -15.448], [-8.058, 1.765, -15.428], [-6.108, -1.918, -15.442], [-8.16, -7.508, -15.456], [-10.116, -3.828, -15.398], [-2.962, 1.869, -14.299], [-4.928, -3.668, -14.233], [-2.948, -7.357, -14.158], [-1.014, -1.866, -14.141], [-7.109, -0.097, -14.168], [-8.898, -5.573, -14.174], [-4.021, -0.958, -12.919], [-6.041, -6.454, -12.909], [-4.141, -10.208, -12.842], [-8.029, -2.866, -12.909], [-6.049, 2.662, -12.913], [-2.134, -4.659, -12.849], [-3.06, 1.882, -11.922], [-5.203, -3.743, -11.841], [-3.463, -7.483, -11.644], [-1.217, -2.121, -11.569], [-6.805, 0.001, -11.574], [-9.21, -5.634, -11.646], [-7.988, -7.47, -10.639], [-5.61, -1.945, -10.468], [-7.852, 5.02, -10.187], [-9.371, -2.556, -10.239], [-4.192, -5.452, -10.182], [-1.903, 1.047, -9.905], [-5.528, 1.664, -9.889], [-2.095, -4.023, -9.845], [-8.424, -0.343, -9.846], [-3.991, -0.218, -9.751], [-7.207, -4.636, -9.472], [-5.788, -2.578, -7.902], [-5.827, -8.465, -7.967], [-7.841, 4.104, -7.914], [-4.006, -6.862, -7.945], [-1.986, -2.795, -7.806], [-7.862, -7.176, -7.939], [-9.816, -2.628, -7.852], [-5.96, 2.664, -7.767], [-7.805, -1.29, -7.715], [-3.836, -1.308, -7.659], [-3.868, 0.079, -5.78], [-7.817, -5.597, -5.975], [0.018, -0.029, -5.935], [-3.98, -5.56, -5.913], [-7.863, 0.049, -5.795], [-5.901, -4.126, -5.946], [-5.888, 1.354, -5.811], [-2.005, -4.182, -5.856], [-1.892, 1.407, -5.893], [-9.786, -4.181, -5.951], [-5.881, -8.317, -3.921], [-5.881, -2.772, -3.921], [-9.802, -2.772, -3.921], [-1.96, -2.772, -3.921], [-5.881, 2.772, -3.921], [-3.921, -1.386, -3.921], [-7.841, -6.931, -3.921], [-7.841, 4.158, -3.921], [-3.921, -6.931, -3.921], [-7.841, -1.386, -3.921], [-3.921, -5.545, -1.96], [-3.921, 0.0, -1.96], [-7.841, 0.0, -1.96], [-11.762, -5.545, -1.96], [-7.841, -5.545, -1.96], [-1.96, 1.386, -1.96], [-5.881, -4.158, -1.96], [-9.802, -4.158, -1.96], [-1.96, -4.158, -1.96], [-5.881, 1.386, -1.96], [-1.96, -2.772, 0.0], [-5.881, -8.317, 0.0], [-5.881, 2.772, 0.0], [-9.802, -2.772, 0.0], [-5.881, -2.772, 0.0], [-3.921, -6.931, 0.0], [-3.921, -1.386, 0.0], [-7.841, -1.386, 0.0], [-7.841, 4.158, 0.0], [-7.841, -6.931, 0.0], [-11.762, -5.545, 1.96], [-3.921, -5.545, 1.96], [-7.841, -5.545, 1.96], [-7.841, 0.0, 1.96], [-3.921, 0.0, 1.96], [-1.96, -4.158, 1.96], [-1.96, 1.386, 1.96], [-5.881, 1.386, 1.96], [-9.802, -4.158, 1.96], [-5.881, -4.158, 1.96], [-9.802, -2.772, 3.921], [-1.96, -2.772, 3.921], [-5.881, -2.772, 3.921], [-5.881, 2.772, 3.921], [-5.881, -8.317, 3.921], [-7.841, 4.158, 3.921], [-3.921, -6.931, 3.921], [-7.841, -6.931, 3.921], [-7.841, -1.386, 3.921], [-3.921, -1.386, 3.921], [-7.83, -0.058, 5.968], [0.035, -0.013, 5.908], [-3.967, 0.055, 5.795], [-7.858, -5.557, 5.912], [-3.924, -5.532, 5.876], [-9.788, -4.143, 5.912], [-1.921, -4.214, 5.796], [-5.915, -4.149, 5.912], [-5.914, 1.423, 5.946], [-1.954, 1.36, 5.857], [-1.938, -2.718, 7.624], [-3.97, -1.424, 7.626], [-5.88, -8.274, 7.749], [-3.9, -6.984, 7.779], [-7.819, -6.874, 7.93], [-7.783, 4.158, 7.91], [-5.959, -2.766, 7.915], [-5.808, 2.748, 8.001], [-7.939, -1.362, 8.052], [-9.819, -2.878, 7.969], [-2.249, -4.002, 9.543], [-3.645, -0.123, 9.558], [-5.766, -9.67, 9.652], [-4.008, -5.581, 9.704], [-5.978, -4.227, 9.862], [-11.674, -5.521, 9.907], [-7.893, -5.749, 10.117], [-5.244, 1.613, 10.147], [-9.708, -4.081, 10.132], [-8.547, -0.179, 10.232], [-2.964, -2.022, 10.748], [-6.948, -8.249, 11.377], [-2.809, -6.804, 11.431], [-6.902, 0.69, 11.64], [-0.845, -1.314, 11.72], [-5.054, -2.768, 11.735], [-5.823, 3.623, 12.631], [-7.896, -2.134, 12.668], [-3.914, -9.424, 12.649], [-5.829, -5.697, 12.695], [-3.976, -0.135, 12.853], [-1.922, -3.882, 12.869], [-6.754, -8.435, 13.957], [-8.795, -4.803, 13.962], [-2.914, -6.642, 14.0], [-6.786, 0.802, 14.023], [-0.873, -0.99, 14.142], [-4.781, -2.933, 14.162], [-9.804, -3.008, 15.237], [-7.917, -6.658, 15.227], [-6.054, -1.181, 15.28], [-2.084, 0.743, 15.306], [-7.908, 2.574, 15.3], [-3.983, -4.88, 15.334], [-8.822, -0.188, 16.514], [-10.744, -5.722, 16.509], [-6.881, -3.904, 16.509], [-2.932, -2.031, 16.541], [-4.898, 1.663, 16.492], [-4.896, -7.591, 16.504], [-3.94, -4.825, 17.816], [-1.93, 0.756, 17.8], [-9.83, -2.973, 17.778], [-5.848, -1.085, 17.774], [-7.782, 2.599, 17.785], [-7.863, -6.672, 17.772], [-2.876, -6.629, 19.06], [-0.963, -1.117, 19.044], [-8.756, -4.78, 19.061], [-4.926, -2.959, 19.044], [-6.886, 0.716, 19.056], [-6.832, -8.485, 19.045], [-7.846, -2.039, 20.324], [-5.874, 3.506, 20.309], [-5.886, -5.73, 20.323], [-1.946, -3.877, 20.316], [-3.922, -0.197, 20.308], [-3.899, -9.416, 20.292]]}, "structure_relaxed_in_r2scan": {"lattice_angstrom": [[-7.841, 5.545, 0.0], [-3.921, -11.089, 0.0], [1.178, -1.002, 36.882]], "species": ["Ga", "Ga", "Ga", "Ga", "Ga", "Ga", "Ga", "Ga", "Ga", "Ga", "Ga", "Ga", "La", "La", "La", "La", "La", "La", "Si", "Si", "Ge", "Ge", "Ge", "Ge", "Si", "Si", "Si", "Ge", "Ge", "Ge", "Ge", "Ge", "Si", "Si", "La", "Si", "Si", "Ge", "Ge", "Si", "Ge", "Si", "Si", "Ge", "Ge", "Si", "Si", "Si", "Si", "Si", "Ge", "Ge", "Ge", "Ge", "Ge", "Si", "Si", "Si", "Si", "Si", "Ge", "Ge", "Ge", "Ge", "Ge", "Si", "Si", "Si", "Si", "Si", "Ge", "Ge", "Ge", "Ge", "Ge", "Si", "Si", "Si", "Si", "Si", "Ge", "Ge", "Ge", "Ge", "Ge", "Si", "Si", "Si", "Si", "Si", "Ge", "Ge", "Ge", "Ge", "Ge", "Si", "Si", "Si", "Si", "Si", "Ge", "Ge", "Ge", "Ge", "Ge", "Si", "Si", "Si", "Si", "Si", "Ge", "Ge", "Ge", "Ge", "Ge", "Si", "Ge", "Si", "Ge", "Ge", "Ge", "Si", "Si", "Ge", "Si", "Ge", "Si", "Ge", "Si", "Ge", "Si", "Si", "Ge", "Ge", "Si", "Si", "Ge", "Ge", "Si", "Ge", "Ge", "La", "La", "La", "La", "La", "La", "Ga", "Si", "Ga", "Ga", "Ga", "Ga", "Ga", "Ga", "Ga", "Ga", "Ga", "Ga", "La", "La", "La", "La", "La", "La", "Ga", "Ga", "Ga", "Ga", "Ga", "Ga", "Ga", "Ga", "Ga", "Ga", "Ga", "Ga", "La", "La", "La", "La", "La", "La"], "cartesian_positions_angstrom": [[-4.134, -5.672, -15.384], [-2.136, -0.13, -15.411], [-7.987, 1.754, -15.39], [-6.053, -1.904, -15.406], [-8.086, -7.49, -15.416], [-10.123, -3.843, -15.358], [-3.031, 1.798, -14.262], [-5.08, -3.755, -14.202], [-3.02, -7.434, -14.09], [-1.14, -1.974, -14.102], [-7.112, -0.124, -14.112], [-9.0, -5.621, -14.11], [-4.017, -1.041, -12.882], [-6.108, -6.509, -12.85], [-4.182, -10.229, -12.854], [-8.018, -2.912, -12.848], [-6.072, 2.662, -12.873], [-2.168, -4.753, -12.84], [-3.122, 1.793, -11.893], [-5.188, -3.773, -11.806], [-3.526, -7.54, -11.569], [-1.215, -2.166, -11.546], [-6.802, -0.053, -11.537], [-9.214, -5.641, -11.584], [-7.974, -7.491, -10.596], [-5.587, -1.951, -10.444], [-7.84, 4.985, -10.206], [-9.414, -2.603, -10.211], [-4.195, -5.475, -10.171], [-1.86, 1.068, -9.884], [-5.468, 1.62, -9.872], [-2.089, -4.037, -9.833], [-8.445, -0.388, -9.826], [-3.923, -0.219, -9.731], [-7.232, -4.649, -9.426], [-5.774, -2.591, -7.896], [-5.842, -8.424, -7.956], [-7.828, 4.118, -7.91], [-3.978, -6.862, -7.887], [-1.973, -2.784, -7.802], [-7.911, -7.167, -7.91], [-9.807, -2.627, -7.813], [-5.978, 2.635, -7.768], [-7.797, -1.297, -7.696], [-3.83, -1.317, -7.652], [-3.868, 0.074, -5.78], [-7.846, -5.601, -5.95], [0.004, -0.022, -5.928], [-3.962, -5.531, -5.892], [-7.847, 0.051, -5.779], [-5.91, -4.142, -5.938], [-5.882, 1.353, -5.803], [-1.982, -4.169, -5.858], [-1.901, 1.417, -5.895], [-9.803, -4.182, -5.935], [-5.881, -8.317, -3.921], [-5.881, -2.772, -3.921], [-9.802, -2.772, -3.921], [-1.96, -2.772, -3.921], [-5.881, 2.772, -3.921], [-3.921, -1.386, -3.921], [-7.841, -6.931, -3.921], [-7.841, 4.158, -3.921], [-3.921, -6.931, -3.921], [-7.841, -1.386, -3.921], [-3.921, -5.545, -1.96], [-3.921, 0.0, -1.96], [-7.841, 0.0, -1.96], [-11.762, -5.545, -1.96], [-7.841, -5.545, -1.96], [-1.96, 1.386, -1.96], [-5.881, -4.158, -1.96], [-9.802, -4.158, -1.96], [-1.96, -4.158, -1.96], [-5.881, 1.386, -1.96], [-1.96, -2.772, 0.0], [-5.881, -8.317, 0.0], [-5.881, 2.772, 0.0], [-9.802, -2.772, 0.0], [-5.881, -2.772, 0.0], [-3.921, -6.931, 0.0], [-3.921, -1.386, 0.0], [-7.841, -1.386, 0.0], [-7.841, 4.158, 0.0], [-7.841, -6.931, 0.0], [-11.762, -5.545, 1.96], [-3.921, -5.545, 1.96], [-7.841, -5.545, 1.96], [-7.841, 0.0, 1.96], [-3.921, 0.0, 1.96], [-1.96, -4.158, 1.96], [-1.96, 1.386, 1.96], [-5.881, 1.386, 1.96], [-9.802, -4.158, 1.96], [-5.881, -4.158, 1.96], [-9.802, -2.772, 3.921], [-1.96, -2.772, 3.921], [-5.881, -2.772, 3.921], [-5.881, 2.772, 3.921], [-5.881, -8.317, 3.921], [-7.841, 4.158, 3.921], [-3.921, -6.931, 3.921], [-7.841, -6.931, 3.921], [-7.841, -1.386, 3.921], [-3.921, -1.386, 3.921], [-7.829, -0.041, 5.949], [0.042, 0.002, 5.892], [-3.958, 0.049, 5.793], [-7.856, -5.559, 5.907], [-3.925, -5.527, 5.873], [-9.781, -4.138, 5.906], [-1.927, -4.208, 5.792], [-5.918, -4.157, 5.898], [-5.906, 1.414, 5.933], [-1.953, 1.362, 5.864], [-1.928, -2.7, 7.6], [-3.97, -1.444, 7.612], [-5.89, -8.261, 7.75], [-3.898, -6.981, 7.773], [-7.814, -6.856, 7.934], [-7.768, 4.161, 7.878], [-5.961, -2.778, 7.89], [-5.793, 2.748, 7.971], [-7.935, -1.357, 8.025], [-9.825, -2.864, 7.951], [-2.238, -4.023, 9.488], [-3.646, -0.11, 9.512], [-5.761, -9.69, 9.636], [-4.0, -5.572, 9.688], [-5.984, -4.229, 9.837], [-11.658, -5.527, 9.86], [-7.935, -5.724, 10.113], [-5.245, 1.621, 10.136], [-9.696, -4.051, 10.112], [-8.513, -0.169, 10.206], [-2.947, -2.032, 10.688], [-6.798, -8.288, 11.427], [-2.876, -6.794, 11.445], [-6.891, 0.698, 11.637], [-0.82, -1.336, 11.664], [-5.037, -2.758, 11.684], [-5.803, 3.618, 12.587], [-7.901, -2.13, 12.612], [-3.908, -9.449, 12.634], [-5.879, -5.673, 12.666], [-3.972, -0.115, 12.773], [-1.93, -3.904, 12.801], [-6.83, -8.478, 13.951], [-8.804, -4.8, 13.927], [-2.989, -6.672, 13.968], [-6.854, 0.757, 14.0], [-0.973, -1.064, 14.086], [-4.818, -2.94, 14.107], [-9.746, -2.965, 15.204], [-7.854, -6.62, 15.204], [-5.965, -1.135, 15.251], [-1.948, 0.79, 15.268], [-7.799, 2.617, 15.256], [-3.932, -4.839, 15.294], [-8.826, -0.172, 16.475], [-10.739, -5.712, 16.466], [-6.881, -3.88, 16.483], [-2.928, -2.02, 16.476], [-4.89, 1.663, 16.45], [-4.895, -7.567, 16.482], [-3.88, -4.777, 17.763], [-1.958, 0.744, 17.739], [-9.818, -2.952, 17.726], [-5.848, -1.077, 17.73], [-7.778, 2.611, 17.732], [-7.86, -6.664, 17.724], [-2.951, -6.649, 19.009], [-0.956, -1.105, 18.985], [-8.776, -4.778, 19.006], [-4.949, -2.96, 18.987], [-6.926, 0.707, 19.003], [-6.832, -8.481, 18.981], [-7.841, -2.037, 20.276], [-5.865, 3.504, 20.242], [-5.89, -5.708, 20.274], [-1.942, -3.873, 20.261], [-3.903, -0.185, 20.24], [-3.9, -9.413, 20.22]]}}, {"contact_face": "(0001)", "contact_strains_percent": [5.4, 3.2], "area_angstrom2": 87.0, "formula": "Ga30Ge54La20Si50", "electron_barrier_eV": 0.77, "hole_barrier_eV": 0.26, "interface_energy_J_per_m2": 0.45, "k_mesh": [4, 2, 1], "largest_force_eV_per_angstrom": 0.078, "relaxation_settled": true, "thickest_mixed_layer_angstrom": 0.0, "contact_atoms": 50, "contact_atoms_over_3.6_angstrom_from_the_semiconductors": 39, "structure_from_the_learned_potential": {"lattice_angstrom": [[-7.841, 0.0, 0.0], [-3.921, -11.089, 0.0], [-2.047, -2.314, 40.447]], "species": ["Ga", "Ga", "Ga", "Ga", "Ga", "Ga", "Ga", "Ga", "Ga", "Ga", "La", "La", "La", "La", "La", "Ge", "Si", "Ge", "Ge", "Ge", "Ge", "Si", "Ge", "Si", "Si", "Ge", "Si", "Ge", "Si", "Si", "Si", "Si", "Ge", "Ge", "Ge", "Si", "Ge", "Si", "Si", "Si", "Si", "Ge", "Ge", "Ge", "Ge", "Si", "Si", "Si", "Si", "Ge", "Ge", "Ge", "Ge", "Si", "Si", "Si", "Si", "Ge", "Ge", "Ge", "Ge", "Si", "Si", "Si", "Si", "Ge", "Ge", "Ge", "Ge", "Si", "Si", "Si", "Si", "Ge", "Ge", "Ge", "Ge", "Si", "Si", "Si", "Si", "Ge", "Ge", "Ge", "Ge", "Si", "Si", "Si", "Si", "Ge", "Ge", "Ge", "Ge", "Ge", "Si", "Ge", "Ge", "Ge", "Si", "Si", "Si", "Si", "Ge", "Si", "Ge", "Si", "Ge", "Si", "Ge", "Ge", "Si", "Ge", "Si", "Ge", "Si", "Ge", "Si", "Ge", "Ge", "La", "La", "La", "La", "La", "Ga", "Ga", "Ga", "Ga", "Ga", "Ga", "Ga", "Ga", "Ga", "Ga", "La", "La", "La", "La", "La", "Ga", "Ga", "Ga", "Ga", "Ga", "Ga", "Ga", "Ga", "Ga", "Ga", "La", "La", "La", "La", "La"], "cartesian_positions_angstrom": [[-7.06, -6.473, -15.644], [-7.032, -2.046, -15.551], [-3.13, -8.735, -15.58], [-4.442, -6.476, -15.534], [-7.05, -10.955, -15.468], [-3.138, -4.214, -15.396], [-4.443, -2.045, -15.278], [-8.364, -8.729, -15.344], [-8.288, -4.212, -15.185], [-4.422, -10.974, -15.204], [-9.685, -6.413, -13.504], [-5.751, -8.692, -13.429], [-9.705, -10.896, -13.245], [-5.73, -4.519, -13.054], [-1.738, -2.11, -12.984], [-4.441, -2.116, -11.708], [-9.818, -8.39, -11.506], [-7.599, -7.152, -11.406], [-4.088, -7.069, -11.393], [-6.917, -2.338, -11.356], [-5.771, -10.719, -11.021], [-5.824, -8.454, -10.291], [-1.933, -3.966, -10.132], [-3.92, -0.418, -10.057], [-7.669, -0.465, -9.976], [-9.738, -9.971, -9.767], [-3.885, -5.356, -9.758], [-5.995, -4.116, -9.692], [-7.947, -5.512, -9.707], [-1.944, -2.863, -7.944], [-5.872, -8.139, -7.936], [-9.819, -8.389, -7.872], [-3.876, -1.451, -7.868], [-3.867, -6.838, -7.826], [-7.864, -1.445, -7.795], [-5.879, -2.77, -7.746], [-7.911, -6.91, -7.776], [-7.865, -5.536, -5.842], [-3.884, -5.534, -5.842], [-3.901, -0.002, -5.932], [-0.024, 0.011, -5.898], [-9.804, -9.722, -5.879], [-5.88, -9.654, -5.982], [-5.87, -4.197, -5.84], [-1.953, -4.138, -5.892], [-5.881, -2.772, -3.921], [-1.96, -2.772, -3.921], [-5.881, -8.317, -3.921], [-9.802, -8.317, -3.921], [-7.841, -6.931, -3.921], [-3.921, -6.931, -3.921], [-3.921, -1.386, -3.921], [-7.841, -1.386, -3.921], [-3.921, 0.0, -1.96], [0.0, 0.0, -1.96], [-3.921, -5.545, -1.96], [-7.841, -5.545, -1.96], [-5.881, -4.158, -1.96], [-1.96, -4.158, -1.96], [-5.881, -9.703, -1.96], [-9.802, -9.703, -1.96], [-5.881, -8.317, 0.0], [-9.802, -8.317, 0.0], [-1.96, -2.772, 0.0], [-5.881, -2.772, 0.0], [-3.921, -1.386, 0.0], [-7.841, -1.386, 0.0], [-3.921, -6.931, 0.0], [-7.841, -6.931, 0.0], [-3.921, -5.545, 1.96], [-7.841, -5.545, 1.96], [0.0, 0.0, 1.96], [-3.921, 0.0, 1.96], [-5.881, -9.703, 1.96], [-9.802, -9.703, 1.96], [-1.96, -4.158, 1.96], [-5.881, -4.158, 1.96], [-1.96, -2.772, 3.921], [-5.881, -2.772, 3.921], [-9.802, -8.317, 3.921], [-5.881, -8.317, 3.921], [-3.921, -6.931, 3.921], [-7.841, -6.931, 3.921], [-7.841, -1.386, 3.921], [-3.921, -1.386, 3.921], [-0.001, -0.002, 5.883], [-3.931, 0.011, 5.895], [-7.838, -5.53, 5.845], [-3.929, -5.574, 5.922], [-1.975, -4.168, 5.863], [-5.872, -4.148, 5.898], [-9.81, -9.694, 5.898], [-5.878, -9.704, 5.902], [-7.827, -6.968, 7.741], [-1.995, -2.74, 7.781], [-7.858, -1.365, 7.858], [-3.919, -6.962, 7.92], [-3.935, -1.349, 7.879], [-5.884, -2.756, 7.872], [-9.782, -8.352, 7.902], [-5.888, -8.356, 7.904], [-7.859, -5.509, 9.6], [-1.982, -4.171, 9.672], [-3.941, -11.005, 9.796], [-5.89, -4.163, 9.825], [-3.934, -5.589, 9.915], [-9.755, -9.729, 9.904], [-3.9, -0.107, 9.959], [-5.946, -9.657, 9.956], [-8.007, -6.856, 11.512], [-1.762, -2.816, 11.634], [-7.8, -1.135, 11.8], [-5.905, -2.742, 11.8], [-3.934, -6.84, 11.997], [-9.781, -8.442, 11.963], [-3.812, -1.518, 11.988], [-6.006, -8.292, 12.016], [-8.874, -4.752, 12.945], [-6.436, -4.474, 13.454], [-3.682, -4.401, 14.297], [-3.899, -8.806, 14.31], [-7.804, -10.804, 14.453], [-7.755, -6.897, 14.532], [-7.913, -2.058, 14.562], [-2.641, -2.114, 16.316], [-10.38, -10.996, 16.346], [-2.567, -6.62, 16.368], [-6.438, -4.354, 16.36], [-6.439, -8.842, 16.579], [-5.185, -11.02, 16.7], [-5.164, -2.108, 16.709], [-5.129, -6.6, 16.703], [-9.122, -8.826, 16.798], [-9.122, -4.378, 16.796], [-3.864, -4.36, 18.636], [-7.775, -2.148, 18.658], [-7.78, -11.032, 18.722], [-3.86, -8.812, 18.699], [-7.771, -6.574, 18.661], [-2.556, -2.171, 20.8], [-10.401, -11.035, 20.815], [-6.478, -8.796, 20.81], [-2.561, -6.571, 20.806], [-6.472, -4.368, 20.788], [-5.172, -2.168, 20.801], [-5.17, -11.036, 20.829], [-9.094, -8.793, 20.816], [-5.167, -6.569, 20.813], [-9.096, -4.368, 20.807], [-3.854, -4.367, 22.979], [-7.771, -2.163, 22.921], [-7.781, -11.049, 22.903], [-3.861, -8.779, 22.896], [-7.777, -6.551, 22.943]]}, "structure_relaxed_in_r2scan": {"lattice_angstrom": [[-7.841, 0.0, 0.0], [-3.921, -11.089, 0.0], [-2.032, -2.278, 40.657]], "species": ["Ga", "Ga", "Ga", "Ga", "Ga", "Ga", "Ga", "Ga", "Ga", "Ga", "La", "La", "La", "La", "La", "Ge", "Si", "Ge", "Ge", "Ge", "Ge", "Si", "Ge", "Si", "Si", "Ge", "Si", "Ge", "Si", "Si", "Si", "Si", "Ge", "Ge", "Ge", "Si", "Ge", "Si", "Si", "Si", "Si", "Ge", "Ge", "Ge", "Ge", "Si", "Si", "Si", "Si", "Ge", "Ge", "Ge", "Ge", "Si", "Si", "Si", "Si", "Ge", "Ge", "Ge", "Ge", "Si", "Si", "Si", "Si", "Ge", "Ge", "Ge", "Ge", "Si", "Si", "Si", "Si", "Ge", "Ge", "Ge", "Ge", "Si", "Si", "Si", "Si", "Ge", "Ge", "Ge", "Ge", "Si", "Si", "Si", "Si", "Ge", "Ge", "Ge", "Ge", "Ge", "Si", "Ge", "Ge", "Ge", "Si", "Si", "Si", "Si", "Ge", "Si", "Ge", "Si", "Ge", "Si", "Ge", "Ge", "Si", "Ge", "Si", "Ge", "Si", "Ge", "Si", "Ge", "Ge", "La", "La", "La", "La", "La", "Ga", "Ga", "Ga", "Ga", "Ga", "Ga", "Ga", "Ga", "Ga", "Ga", "La", "La", "La", "La", "La", "Ga", "Ga", "Ga", "Ga", "Ga", "Ga", "Ga", "Ga", "Ga", "Ga", "La", "La", "La", "La", "La"], "cartesian_positions_angstrom": [[-7.08, -6.528, -15.761], [-7.037, -2.088, -15.659], [-3.16, -8.775, -15.691], [-4.463, -6.524, -15.562], [-7.079, -10.971, -15.655], [-3.158, -4.257, -15.441], [-4.464, -2.087, -15.381], [-8.372, -8.778, -15.377], [-8.294, -4.273, -15.24], [-4.452, -11.004, -15.294], [-9.713, -6.465, -13.534], [-5.763, -8.732, -13.427], [-9.79, -10.926, -13.246], [-5.722, -4.493, -13.125], [-1.772, -2.213, -13.017], [-4.427, -2.041, -11.698], [-9.85, -8.394, -11.511], [-7.596, -7.153, -11.427], [-4.128, -7.049, -11.414], [-6.913, -2.293, -11.361], [-5.745, -10.747, -11.022], [-5.831, -8.465, -10.291], [-1.928, -3.969, -10.13], [-3.917, -0.389, -10.014], [-7.64, -0.443, -9.929], [-9.731, -9.919, -9.719], [-3.889, -5.355, -9.762], [-6.002, -4.1, -9.72], [-7.943, -5.52, -9.711], [-1.94, -2.865, -7.935], [-5.869, -8.155, -7.92], [-9.812, -8.358, -7.831], [-3.876, -1.452, -7.846], [-3.877, -6.827, -7.828], [-7.858, -1.447, -7.773], [-5.877, -2.772, -7.752], [-7.896, -6.898, -7.771], [-7.861, -5.531, -5.832], [-3.883, -5.533, -5.835], [-3.902, 0.0, -5.918], [-0.021, 0.011, -5.884], [-9.807, -9.719, -5.869], [-5.879, -9.664, -5.968], [-5.868, -4.195, -5.844], [-1.952, -4.137, -5.889], [-5.881, -2.772, -3.921], [-1.96, -2.772, -3.921], [-5.881, -8.317, -3.921], [-9.802, -8.317, -3.921], [-7.841, -6.931, -3.921], [-3.921, -6.931, -3.921], [-3.921, -1.386, -3.921], [-7.841, -1.386, -3.921], [-3.921, 0.0, -1.96], [0.0, 0.0, -1.96], [-3.921, -5.545, -1.96], [-7.841, -5.545, -1.96], [-5.881, -4.158, -1.96], [-1.96, -4.158, -1.96], [-5.881, -9.703, -1.96], [-9.802, -9.703, -1.96], [-5.881, -8.317, 0.0], [-9.802, -8.317, 0.0], [-1.96, -2.772, 0.0], [-5.881, -2.772, 0.0], [-3.921, -1.386, 0.0], [-7.841, -1.386, 0.0], [-3.921, -6.931, 0.0], [-7.841, -6.931, 0.0], [-3.921, -5.545, 1.96], [-7.841, -5.545, 1.96], [0.0, 0.0, 1.96], [-3.921, 0.0, 1.96], [-5.881, -9.703, 1.96], [-9.802, -9.703, 1.96], [-1.96, -4.158, 1.96], [-5.881, -4.158, 1.96], [-1.96, -2.772, 3.921], [-5.881, -2.772, 3.921], [-9.802, -8.317, 3.921], [-5.881, -8.317, 3.921], [-3.921, -6.931, 3.921], [-7.841, -6.931, 3.921], [-7.841, -1.386, 3.921], [-3.921, -1.386, 3.921], [0.004, -0.001, 5.878], [-3.926, 0.018, 5.88], [-7.836, -5.527, 5.838], [-3.923, -5.567, 5.915], [-1.969, -4.166, 5.86], [-5.872, -4.149, 5.894], [-9.809, -9.692, 5.895], [-5.872, -9.704, 5.894], [-7.824, -6.957, 7.731], [-1.986, -2.734, 7.773], [-7.851, -1.358, 7.854], [-3.915, -6.95, 7.911], [-3.929, -1.348, 7.849], [-5.876, -2.75, 7.859], [-9.774, -8.336, 7.888], [-5.887, -8.342, 7.883], [-7.851, -5.502, 9.588], [-1.964, -4.152, 9.677], [-3.929, -10.973, 9.77], [-5.887, -4.155, 9.822], [-3.919, -5.581, 9.912], [-9.733, -9.706, 9.891], [-3.896, -0.102, 9.91], [-5.951, -9.643, 9.929], [-7.99, -6.865, 11.481], [-1.741, -2.761, 11.622], [-7.814, -1.021, 11.824], [-5.949, -2.7, 11.766], [-3.902, -6.85, 11.999], [-9.753, -8.443, 11.972], [-3.83, -1.509, 11.946], [-6.006, -8.28, 11.986], [-8.87, -4.721, 12.921], [-6.43, -4.49, 13.379], [-3.685, -4.414, 14.252], [-3.93, -8.885, 14.271], [-7.797, -10.813, 14.39], [-7.813, -6.908, 14.481], [-7.914, -2.102, 14.518], [-2.645, -2.127, 16.285], [-10.385, -11.015, 16.288], [-2.585, -6.658, 16.325], [-6.424, -4.379, 16.288], [-6.436, -8.851, 16.499], [-5.182, -11.037, 16.715], [-5.183, -2.135, 16.795], [-5.139, -6.622, 16.768], [-9.129, -8.838, 16.884], [-9.137, -4.387, 16.792], [-3.859, -4.38, 18.655], [-7.787, -2.166, 18.674], [-7.762, -11.054, 18.726], [-3.877, -8.811, 18.71], [-7.784, -6.58, 18.663], [-2.552, -2.177, 20.841], [-10.397, -11.046, 20.818], [-6.473, -8.802, 20.851], [-2.563, -6.588, 20.887], [-6.476, -4.385, 20.849], [-5.176, -2.176, 20.895], [-5.168, -11.04, 20.91], [-9.109, -8.808, 20.865], [-5.177, -6.577, 20.843], [-9.097, -4.383, 20.848], [-3.86, -4.397, 23.08], [-7.785, -2.165, 23.019], [-7.776, -11.052, 22.991], [-3.88, -8.784, 23.004], [-7.769, -6.572, 23.032]]}}], "notes_on_the_results": {"notes": ["in 1 of its 2 cells the two crystals have mixed, so the interface isn't abrupt: the barrier there is that of the mixed layer found, and not of the contact's own crystal and face, and the interface energy includes the heat of that reaction, as far as this thin cell and short search let it go", "the search could add or remove atoms at the chemical potentials given, as if from a reservoir, and the interface energy includes what that gained; had the two crystals been their only source, with pure elements left over, the same cells would give 1.11 J/m², or less if those elements reacted in turn"]}, "run_times": ["structure search with the learned potential PET-MAD, 2 runs (154 to 183 atoms): 906 s each on 16 vCPUs (AMD EPYC).", "r²SCAN relaxation in our DFT code, 2 runs (154 to 183 atoms): 255 to 414 s each on 16 vCPUs (AMD EPYC).", "r²SCAN single point in our DFT code (183 atoms): 260 s on 60 vCPUs (AMD EPYC).", "r²SCAN single point in our DFT code (154 atoms): 167 s on 16 vCPUs (AMD EPYC)."]}